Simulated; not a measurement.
{"formula": "KTa2Te4", "space_group": "C2/m", "property": "relaxed structure and formation energy", "method": {"name": "r²SCAN+rVV10", "program": "dft"}, "notes": ["The values with spin–orbit coupling rest on a further run, with no atom moved. All the others leave it out.", "The hull is built from a list of measured and predicted phases of these elements, in the same method. Most of those were relaxed by a learned potential and then loosely by DFT, which in a few left the potential's cell as it was.", "In our tests the cohesive energies of 22 transition metals missed by 0.4 eV per atom on average, and a compound carries its elements' errors in proportion.", "The states at the Fermi level are averaged over about 0.1 eV.", "A label such as Te1 counts that element's sites, in the structure's order.", "The formation energy is relative to bcc K, bcc Ta and trigonal Te.", "Our list of phases has no other structure of this formula, so none was compared."], "structure": {"cell": {"a": 17.827, "b": 3.62, "c": 6.59, "beta": 103.93}, "sites": [["K", "2a", 0, 0, 0], ["Ta", "4i", 0.254, 0, 0.3195], ["Te", "4i", 0.1291, 0, 0.5049], ["Te", "4i", 0.334, 0, 0.9846]], "relaxed_in": "r²SCAN+rVV10", "before_relaxation": {"source": "a calculated one from the Alexandria database", "space_group": "C2/m", "cell": {"a": 18.213, "b": 3.639, "c": 6.645, "beta": 103.66}, "sites": [["K", "2a", 0, 0, 0], ["Ta", "4i", 0.2541, 0, 0.3193], ["Te", "4i", 0.1313, 0, 0.5067], ["Te", "4i", 0.3327, 0, 0.9834]]}}, "values": {"formation_energy_eV_per_atom": -0.614, "energy_above_hull_meV_per_atom": 5, "cohesive_energy_eV_per_atom": 4.56, "band_gap_eV": 0.0, "states_at_fermi_level_per_eV_per_atom": 0.48, "unenhanced_sommerfeld_coefficient_mJ_per_K2_per_mol_of_atoms": 1.13, "density_g_per_cm3": 7.33, "volume_Å3_per_atom": 29.48, "magnetic_order": "none", "formation_energy_with_spin_orbit_eV_per_atom": -0.612, "band_gap_with_spin_orbit_eV": 0.0, "states_at_fermi_level_with_spin_orbit_per_eV_per_atom": 0.45, "dimensions_of_bonding": 3, "is_polar": false, "nearest_neighbours_Å": {"Ta–Te": 2.79, "K–Te": 3.45}, "neighbours": {"K": "6 Te (4 at 3.45 and 2 at 3.56 Å)", "Ta": "6 Te (3 at 2.79, 2 at 2.87 and 1 at 2.90 Å) and 4 Ta (2 at 3.02 and 2 at 3.62 Å) [TaTe₆ octahedron, angles 76 to 114°]", "Te1": "3 Ta at 2.79 Å and 1 K at 3.56 Å", "Te2": "3 Ta (2 at 2.87 and 1 at 2.90 Å) and 2 K at 3.45 Å"}, "shortest_distances_of_other_pairs_Å": {"K–K": 3.62}, "lowest_mixture_of_other_formulas": [{"formula": "Ta2Te3", "space_group": "C2/m", "share_of_atoms": 0.476, "formation_energy_eV_per_atom": -0.417, "structure_is_from": "the Materials Project"}, {"formula": "K3TaTe4", "space_group": "Pnma", "share_of_atoms": 0.381, "formation_energy_eV_per_atom": -0.943, "structure_is_by_analogy": true}, {"formula": "TaTe2", "space_group": "C2/m", "share_of_atoms": 0.143, "formation_energy_eV_per_atom": -0.428, "structure_is_from": "the Materials Project"}], "energy_above_that_mixture_meV_per_atom": 5}, "notes_on_the_results": {"notes": ["DFT reaches this structure both by itself and after a learned potential has taken the relaxation's first steps. No distortion of lower symmetry was looked for, except any that an order of spins or orbitals brings, so the crystal may be unstable against one.", "Through its 6 Te, Ta shares edges with 6 Ta. That count leaves out K.", "No lower state came from starting with parallel or opposed spins."], "on_the_method": {"known_error": "On compounds with a large volume per atom in our tests, it missed measured formation enthalpies by 0.06 eV per atom and volumes by 1.7% on average. Its competing phases and elements may have used any of our builds. Put on one zero, their energies agreed within 0.13 meV per atom in nine of ten, but about one magnetic run in fifty ended in another state."}}, "run_times": {"relaxation_and_ground_state": ["The learned potential PET-MAD, first guess at the structure, which DFT may not use (7 atoms): 31 s on 4 vCPUs (Intel Xeon).", "r²SCAN+rVV10 single point, 11 runs: from 6 s (7 atoms, 160 k-points, light settings) to 36 s (14 atoms, 96 k-points, spin-polarised, light settings) on 4 vCPUs, summing to 3.9 min.", "r²SCAN+rVV10 single point, 2 runs (spin-polarised, light settings): 7 s (7 atoms, 160 k-points) and 13 s (14 atoms, 80 k-points) on 16 vCPUs (AMD EPYC).", "r²SCAN+rVV10 relaxation, 3 runs (7 atoms): from 9 s (80 k-points, 5 steps) to 19 s (480 k-points, 6 steps) on 16 vCPUs, summing to 41 s.", "r²SCAN+rVV10 single point with band energies (7 atoms, 225 k-points, bands at 296 k-points): 20 s on 16 vCPUs (Intel Xeon).", "r²SCAN+rVV10 single point with density of states (7 atoms, 135 k-points, 1,080-point k-mesh for the density of states): 24 s on 4 vCPUs (Intel Xeon 6975P-C).", "r²SCAN+rVV10+SOC single point with density of states (7 atoms, 135 k-points, 1,080-point k-mesh for the density of states): 36 s on 16 vCPUs (AMD EPYC).", "Together these used 50 vCPU-minutes."]}}